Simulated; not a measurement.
{"formula": "Li2BaAsP", "space_group": "I4mm", "property": "band gap", "method": {"name": "HSE06, without phonons or spin–orbit coupling, but for the values that name the coupling", "program": "dft", "known_error": "In our tests on 27 semiconductors to which it gave under 1 eV, HSE06 missed the measured gap by 0.2 eV on average."}, "notes": ["HSE06's band edges were sought on its k-mesh, at points where the ground state's bands lie at or near their edges, and where its own levels pointed to a narrower gap. So a place that symmetry doesn't fix is usually taken from those bands, and is only rough.", "Coordinates of k are in the reciprocal axes of the conventional cell."], "structure": {"cell": {"a": 4.498, "c": 10.395}, "sites": [["Li", "4b", 0, 0.5, 0], ["Ba", "2a", 0, 0, 0.2458], ["As", "2a", 0, 0, 0.8629], ["P", "2a", 0, 0, 0.6307]], "relaxed_in": "r²SCAN", "starting_structure": "a calculated one from the Open Quantum Materials Database"}, "values": {"band_gap_eV": 0.82, "gap_type": "indirect", "valence_top_at": "near k = (0.21, 0, 1)", "conduction_bottom_at": "zone-boundary point k = (0.5, 0.5, 0.5)", "least_direct_gap_eV": 1.01, "least_direct_gap_at": "zone-boundary point k = (0, 0, 1)", "band_gap_with_spin_orbit_eV": 0.81}, "ground_state": {"method": "r²SCAN", "program": "dft", "energy_above_hull_meV_per_atom": 8, "band_gap_eV": 0.54, "magnetic_order": "none"}, "notes_on_the_results": {"notes": ["The gap with spin–orbit coupling is HSE06's, less the 0.01 eV that the coupling takes from the gap in r²SCAN on this structure."]}, "run_times": {"this_property": ["HSE06 single point with band energies (5 atoms, 147 k-points, bands at 4 k-points): 16 s on 16 vCPUs (Intel Xeon).", "r²SCAN+SOC single point with band energies (5 atoms, 147 k-points, with a search for the band edges over many further k-points): 7 s on 16 vCPUs (AMD EPYC).", "Together these used 6.1 vCPU-minutes.", "Of these, the runs added for a study of the band edges with spin–orbit coupling (methods run: r²SCAN+SOC) used 1.9 vCPU-minutes.", "A calculation may also rest on runs that weren't added for it."]}}